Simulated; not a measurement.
{"formula": "KNaCoBr4", "space_group": "P2_1/m", "property": "band gap", "method": {"name": "HSE06, without phonons or spin–orbit coupling", "program": "dft", "known_error": "In our tests on 44 magnetic insulators of 3d metals, HSE06 missed the measured gap, mostly an edge of absorption, by 0.7 eV on average, and was usually too wide."}, "notes": ["Whether the gap is direct is judged in the zone of the magnetic cell, which is twice as large as the crystal's primitive cell and folds its bands.", "Excitations within a partly filled d shell can absorb light far below this gap.", "The remaining notes are on the crystal's structure and ground state.", "r²SCAN+U+rVV10 can choose the wrong magnetic order, or give one to a crystal that really has none."], "values": {"band_gap_eV": 4.25, "gap_type": "indirect, but nearly direct", "least_direct_gap_eV": 4.26, "sizes_of_the_largest_moments_within_atomic_spheres_μB": {"Co": 2.6}}, "structure": {"cell": {"a": 6.975, "b": 7.281, "c": 8.627, "beta": 107.21}, "sites": [["K", "2e", 0.2386, 0.25, 0.0564], ["Na", "2e", 0.228, 0.25, 0.5586], ["Co", "2e", 0.7716, 0.25, 0.6797], ["Br", "2e", 0.5527, 0.25, 0.4077], ["Br", "2e", 0.58, 0.25, 0.8704], ["Br", "4f", -0.0051, 0.4962, 0.2696]], "relaxed_in": "r²SCAN+U+rVV10 (U = 2.3 eV on Co)", "starting_structure": "a calculated one from the Alexandria database"}, "ground_state": {"method": "r²SCAN+U+rVV10", "program": "dft", "energy_above_hull_meV_per_atom": 28, "band_gap_eV": 3.27, "magnetic_order": "antiferromagnetic"}, "run_times": {"this_property": ["HSE06 single point with band energies (28 atoms, 9 k-points, bands at 7 k-points, spin-polarised): 41 s on 32 vCPUs (Intel Xeon)."]}}